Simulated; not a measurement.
{"material": "HfNi₂Si₂ on GaAs(001)", "family": "metallic compounds on III–V and II–VI semiconductors", "design": {"semiconductor": "GaAs", "face": "(001)", "contact": "HfNi2Si2"}, "name": "HfNi₂Si₂ on GaAs(001)", "semiconductor": "GaAs", "semiconductor_face": "(001)", "contact": "HfNi2Si2", "contact_structure": "relaxed from COD 1539240", "contact_space_group": "I4/mmm", "spin": "none, so any magnetic order is left out", "terminating_element": null, "segregated_element": null, "method": "Periodic cells of alternating semiconductor and contact, each with two interfaces and its own orientation of the contact, which takes the strain. The learned potential PET-MAD chose each cell's endings and arrangement. Our DFT code then relaxed all but the semiconductor's middle in r²SCAN (PAW, 480 eV). A barrier joins r²SCAN's Fermi level to the bulk's HSE06 band edges through the electrostatic potential in that middle, with spin–orbit coupling in the valence edge. It and the interface energy are means of the cell's two interfaces. The interface energy is against the bulk semiconductor and the strained contact, whose strain energy is the learned potential's, at the chemical potentials given, which are in the middle of any range that is left free, and against the pure element for any added atoms. That with no reservoir has each cell at the potentials that favour it least, of those that the two crystals allow. A relaxation has settled once its forces are under 0.12 eV/Å and the next step promises under 0.03 eV, or once they are under 0.35 eV/Å and two steps have gained under 0.03 eV.", "check_against_measurements": {"summary": "This method failed its comparison with measurements on such contacts. Against 47 published barriers of cleanly laid contacts on III–V crystals, nearly all pure metals and two on an antimony-covered face, it was 0.30 eV off (root mean square), and 0.19 eV too low on average. The difference between two contacts on one crystal was 0.22 eV off, which is worse than the 0.17 eV of predicting none, though the difference between two semiconductors under one metal did beat that. These compounds, the ordered alloys and interface energies are unchecked. So these values are this method's, and aren't known to be a real contact's.", "properties": {}}, "notes": ["with one cell, the barrier is that of the arrangement found, and another search could give a different one", "arsenic's chemical potential is against its layers as r²SCAN relaxed them, which lie much further apart than in grey arsenic", "every interface is clean and at 0 K; the search lets the outer 3 to 4 Å of each crystal mix, which for a reactive metal can take up most or all of the contact, as that may be only 11 Å thick", "the search is short and can miss the lowest arrangement, and the barriers have no image lowering or band bending", "the k-mesh is shifted to leave out the zone's centre, so states at a band's very edge aren't sampled; a negative barrier means that the Fermi level lies in the band, and its size is rough", "VASP supplied the band edges' small steps from the k-mesh to the true extrema, and the spin–orbit shift"], "caution": "Some of these results are doubtful; see the notes after them.", "electron_barrier_eV": 0.62, "hole_barrier_eV": 0.6, "hse06_band_gap_eV": 1.23, "interface_energy_J_per_m2": 1.08, "interface_energy_with_no_reservoir_J_per_m2": 2.86, "values_are": "means over the cells", "cells_without_a_result": 0, "barrier_standard_error_eV": 0.14, "barrier_standard_error_is": "from the 0.14 eV by which such a contact's cells usually scatter", "chemical_potentials_against_the_elements_eV": {"Ga": -0.45, "As": -0.45, "Hf": -1.29, "Ni": -0.65, "Si": -0.65}, "cells": [{"contact_face": "(001)", "contact_strains_percent": [-3.7, -3.7], "area_angstrom2": 64.3, "formula": "As36Ga33Hf20Ni30Si30", "electron_barrier_eV": 0.62, "hole_barrier_eV": 0.6, "interface_energy_J_per_m2": 1.08, "k_mesh": [4, 4, 1], "largest_force_eV_per_angstrom": 0.102, "relaxation_settled": true, "thickest_mixed_layer_angstrom": 0.0, "contact_atoms": 80, "contact_atoms_over_3.6_angstrom_from_the_semiconductors": 61, "structure_from_the_learned_potential": {"lattice_angstrom": [[8.019, 0.0, 0.0], [0.0, 8.019, 0.0], [-3.421, -1.582, 40.839]], "species": ["Ni", "Ni", "Ni", "Ni", "Ni", "Ni", "Ni", "Ni", "Ni", "Ni", "Si", "Si", "Si", "Si", "Si", "Hf", "Hf", "Hf", "Hf", "Hf", "As", "As", "As", "As", "Ga", "Ga", "Ga", "Ga", "Ga", "As", "As", "As", "As", "Ga", "Ga", "Ga", "Ga", "As", "As", "As", "As", "Ga", "Ga", "Ga", "Ga", "As", "As", "As", "As", "Ga", "Ga", "Ga", "Ga", "As", "As", "As", "As", "Ga", "Ga", "Ga", "Ga", "As", "As", "As", "As", "Ga", "Ga", "Ga", "Ga", "As", "As", "As", "As", "Ga", "Ga", "Ga", "Ga", "As", "As", "As", "As", "Ga", "Ga", "Ga", "Ga", "As", "As", "As", "As", "Hf", "Hf", "Hf", "Hf", "Hf", "Si", "Si", "Si", "Si", "Si", "Ni", "Ni", "Ni", "Ni", "Ni", "Ni", "Ni", "Ni", "Ni", "Ni", "Si", "Si", "Si", "Si", "Si", "Hf", "Hf", "Hf", "Hf", "Hf", "Si", "Si", "Si", "Si", "Si", "Ni", "Ni", "Ni", "Ni", "Ni", "Ni", "Ni", "Ni", "Ni", "Ni", "Si", "Si", "Si", "Si", "Si", "Hf", "Hf", "Hf", "Hf", "Hf", "Si", "Si", "Si", "Si", "Si"], "cartesian_positions_angstrom": [[5.596, 2.565, -15.501], [3.186, 3.366, -15.502], [3.99, 5.771, -15.495], [2.39, 0.949, -15.492], [8.001, 1.762, -15.491], [4.798, 0.153, -15.486], [7.215, 7.348, -15.439], [1.561, 6.562, -15.44], [0.768, 4.202, -15.437], [6.428, 4.986, -15.433], [1.602, 2.567, -14.214], [4.783, 4.165, -14.21], [6.382, 0.957, -14.202], [3.204, 7.366, -14.192], [8.007, 5.783, -13.976], [0.802, 0.196, -13.145], [7.167, 3.34, -13.14], [2.405, 4.968, -13.075], [3.983, 1.747, -13.05], [5.596, 6.559, -12.987], [4.744, 4.147, -11.864], [1.506, 2.586, -11.846], [6.463, 0.953, -11.834], [3.223, 7.352, -11.817], [7.994, 5.651, -11.567], [5.952, 6.058, -10.116], [1.808, 6.046, -9.969], [2.754, 2.019, -9.693], [5.298, 1.941, -9.68], [6.046, 4.043, -8.611], [1.953, 0.006, -8.526], [2.12, 4.073, -8.511], [5.949, 7.935, -8.483], [0.036, 3.999, -7.155], [7.97, 0.022, -7.086], [4.098, 4.053, -7.072], [3.964, 7.952, -7.058], [4.013, 6.0, -5.625], [4.01, 1.996, -5.696], [8.021, 6.005, -5.702], [8.017, 2.024, -5.687], [6.015, 2.005, -4.253], [6.015, 6.015, -4.253], [2.005, 2.005, -4.253], [2.005, 6.015, -4.253], [6.015, 4.01, -2.835], [6.015, 0.0, -2.835], [2.005, 4.01, -2.835], [2.005, 0.0, -2.835], [0.0, 0.0, -1.418], [0.0, 4.01, -1.418], [4.01, 0.0, -1.418], [4.01, 4.01, -1.418], [0.0, 2.005, 0.0], [0.0, 6.015, 0.0], [4.01, 2.005, 0.0], [4.01, 6.015, 0.0], [2.005, 6.015, 1.418], [2.005, 2.005, 1.418], [6.015, 6.015, 1.418], [6.015, 2.005, 1.418], [2.005, 0.0, 2.835], [2.005, 4.01, 2.835], [6.015, 0.0, 2.835], [6.015, 4.01, 2.835], [4.01, 4.01, 4.253], [4.01, 0.0, 4.253], [8.019, 4.01, 4.253], [8.019, 0.0, 4.253], [3.997, 6.01, 5.626], [4.01, 2.005, 5.704], [8.015, 6.011, 5.693], [8.034, 2.011, 5.693], [5.95, 6.049, 7.054], [2.049, 5.93, 7.07], [6.035, 2.062, 7.103], [2.001, 2.014, 7.143], [1.984, 7.937, 8.48], [5.928, 4.077, 8.504], [5.981, 0.039, 8.533], [2.076, 3.998, 8.635], [7.98, 7.195, 9.656], [7.98, 4.663, 9.678], [3.954, 7.975, 9.935], [4.08, 4.198, 10.204], [3.734, 1.83, 11.724], [5.242, 6.609, 11.748], [7.075, 3.376, 11.769], [0.615, 0.209, 11.835], [4.596, 4.197, 12.985], [7.756, 5.821, 13.01], [6.181, 1.002, 13.07], [1.379, 2.553, 13.111], [2.968, 7.43, 13.122], [2.167, 4.998, 13.805], [5.399, 6.595, 14.138], [3.784, 1.782, 14.142], [6.99, 3.409, 14.146], [0.553, 0.174, 14.194], [3.743, 5.774, 15.352], [2.957, 3.433, 15.365], [0.613, 4.217, 15.367], [1.393, 6.55, 15.385], [5.375, 2.594, 15.425], [4.581, 0.173, 15.434], [7.784, 1.803, 15.446], [6.187, 4.995, 15.451], [2.178, 0.986, 15.454], [6.985, 7.394, 15.461], [6.179, 0.991, 16.776], [2.976, 7.372, 16.754], [7.81, 5.784, 16.766], [4.559, 4.199, 16.755], [1.38, 2.617, 16.756], [6.98, 3.391, 17.902], [3.774, 1.78, 17.896], [0.573, 0.19, 17.9], [5.39, 6.596, 17.898], [2.176, 4.995, 17.891], [6.182, 0.983, 19.058], [2.98, 7.396, 19.045], [7.792, 5.794, 19.052], [4.578, 4.189, 19.046], [1.372, 2.591, 19.046], [7.789, 1.787, 20.39], [4.578, 0.18, 20.393], [1.376, 6.596, 20.389], [6.184, 4.991, 20.389], [2.976, 3.389, 20.39], [5.38, 2.587, 20.394], [2.177, 0.984, 20.389], [6.986, 7.397, 20.394], [3.78, 5.794, 20.391], [0.572, 4.191, 20.395], [6.985, 3.388, 21.734], [3.777, 1.786, 21.737], [0.573, 0.181, 21.726], [5.384, 6.593, 21.736], [2.178, 4.993, 21.736], [7.792, 5.792, 22.881], [4.581, 4.191, 22.88], [1.368, 2.587, 22.882], [6.182, 0.979, 22.881], [2.98, 7.402, 22.881], [6.969, 3.394, 24.021], [3.784, 1.803, 24.025], [0.57, 0.174, 24.008], [5.377, 6.578, 24.024], [2.191, 4.985, 24.023]]}, "structure_relaxed_in_r2scan": {"lattice_angstrom": [[8.019, 0.0, 0.0], [0.0, 8.019, 0.0], [-3.37, -1.582, 40.87]], "species": ["Ni", "Ni", "Ni", "Ni", "Ni", "Ni", "Ni", "Ni", "Ni", "Ni", "Si", "Si", "Si", "Si", "Si", "Hf", "Hf", "Hf", "Hf", "Hf", "As", "As", "As", "As", "Ga", "Ga", "Ga", "Ga", "Ga", "As", "As", "As", "As", "Ga", "Ga", "Ga", "Ga", "As", "As", "As", "As", "Ga", "Ga", "Ga", "Ga", "As", "As", "As", "As", "Ga", "Ga", "Ga", "Ga", "As", "As", "As", "As", "Ga", "Ga", "Ga", "Ga", "As", "As", "As", "As", "Ga", "Ga", "Ga", "Ga", "As", "As", "As", "As", "Ga", "Ga", "Ga", "Ga", "As", "As", "As", "As", "Ga", "Ga", "Ga", "Ga", "As", "As", "As", "As", "Hf", "Hf", "Hf", "Hf", "Hf", "Si", "Si", "Si", "Si", "Si", "Ni", "Ni", "Ni", "Ni", "Ni", "Ni", "Ni", "Ni", "Ni", "Ni", "Si", "Si", "Si", "Si", "Si", "Hf", "Hf", "Hf", "Hf", "Hf", "Si", "Si", "Si", "Si", "Si", "Ni", "Ni", "Ni", "Ni", "Ni", "Ni", "Ni", "Ni", "Ni", "Ni", "Si", "Si", "Si", "Si", "Si", "Hf", "Hf", "Hf", "Hf", "Hf", "Si", "Si", "Si", "Si", "Si"], "cartesian_positions_angstrom": [[5.596, 2.578, -15.502], [3.196, 3.367, -15.516], [3.998, 5.777, -15.498], [2.404, 0.946, -15.513], [8.009, 1.763, -15.504], [4.803, 0.164, -15.508], [7.22, 7.367, -15.461], [1.58, 6.571, -15.464], [0.783, 4.191, -15.46], [6.426, 4.987, -15.441], [1.612, 2.557, -14.241], [4.789, 4.176, -14.215], [6.382, 0.969, -14.224], [3.216, 7.374, -14.197], [8.016, 5.788, -14.066], [0.81, 0.197, -13.15], [7.179, 3.353, -13.137], [2.417, 4.965, -13.117], [3.989, 1.752, -13.041], [5.605, 6.579, -12.98], [4.772, 4.169, -11.848], [1.519, 2.618, -11.844], [6.456, 0.952, -11.828], [3.214, 7.356, -11.798], [8.011, 5.748, -11.67], [5.987, 6.105, -10.145], [1.754, 5.992, -9.997], [2.752, 2.0, -9.729], [5.297, 1.94, -9.704], [6.027, 4.059, -8.621], [1.958, -0.024, -8.542], [2.084, 4.041, -8.504], [5.964, 7.945, -8.46], [0.001, 3.988, -7.155], [7.991, 0.028, -7.083], [4.082, 4.057, -7.085], [3.96, 7.949, -7.065], [4.01, 6.0, -5.624], [4.007, 1.999, -5.699], [8.02, 6.002, -5.702], [8.019, 2.024, -5.674], [6.015, 2.005, -4.253], [6.015, 6.015, -4.253], [2.005, 2.005, -4.253], [2.005, 6.015, -4.253], [6.015, 4.01, -2.835], [6.015, 0.0, -2.835], [2.005, 4.01, -2.835], [2.005, 0.0, -2.835], [0.0, 0.0, -1.418], [0.0, 4.01, -1.418], [4.01, 0.0, -1.418], [4.01, 4.01, -1.418], [0.0, 2.005, 0.0], [0.0, 6.015, 0.0], [4.01, 2.005, 0.0], [4.01, 6.015, 0.0], [2.005, 6.015, 1.418], [2.005, 2.005, 1.418], [6.015, 6.015, 1.418], [6.015, 2.005, 1.418], [2.005, 0.0, 2.835], [2.005, 4.01, 2.835], [6.015, 0.0, 2.835], [6.015, 4.01, 2.835], [4.01, 4.01, 4.253], [4.01, 0.0, 4.253], [8.019, 4.01, 4.253], [8.019, 0.0, 4.253], [3.962, 6.011, 5.62], [3.976, 2.008, 5.695], [7.968, 6.012, 5.69], [7.965, 2.013, 5.69], [5.899, 6.05, 7.075], [2.001, 5.966, 7.062], [5.968, 1.977, 7.152], [1.946, 2.072, 7.104], [1.862, 8.012, 8.39], [5.905, 4.045, 8.485], [5.747, -0.023, 8.622], [2.054, 4.031, 8.631], [7.878, 7.254, 9.614], [7.948, 4.722, 9.674], [3.59, 7.741, 10.113], [4.066, 4.254, 10.195], [3.818, 1.903, 11.704], [5.47, 6.597, 11.811], [7.188, 3.376, 11.763], [0.701, 0.162, 11.803], [4.69, 4.219, 12.972], [7.856, 5.804, 13.043], [6.268, 0.989, 13.045], [1.45, 2.546, 13.096], [3.085, 7.404, 12.965], [2.259, 5.0, 13.918], [5.485, 6.59, 14.169], [3.862, 1.774, 14.126], [7.061, 3.418, 14.17], [0.654, 0.163, 14.193], [3.838, 5.778, 15.383], [3.044, 3.41, 15.365], [0.683, 4.21, 15.393], [1.475, 6.558, 15.397], [5.449, 2.583, 15.416], [4.659, 0.173, 15.418], [7.859, 1.799, 15.431], [6.271, 4.996, 15.464], [2.262, 0.988, 15.44], [7.075, 7.406, 15.468], [6.245, 0.992, 16.768], [3.053, 7.383, 16.754], [7.889, 5.79, 16.766], [4.635, 4.191, 16.751], [1.457, 2.605, 16.748], [7.051, 3.394, 17.926], [3.842, 1.785, 17.932], [0.638, 0.185, 17.928], [5.454, 6.596, 17.919], [2.244, 4.995, 17.942], [6.247, 0.987, 19.073], [3.047, 7.402, 19.064], [7.854, 5.797, 19.073], [4.646, 4.19, 19.063], [1.436, 2.59, 19.06], [7.852, 1.794, 20.401], [4.642, 0.184, 20.409], [1.441, 6.598, 20.401], [6.246, 4.993, 20.395], [3.038, 3.391, 20.396], [5.442, 2.588, 20.406], [2.24, 0.986, 20.392], [7.048, 7.401, 20.398], [3.841, 5.794, 20.399], [0.633, 4.193, 20.4], [7.046, 3.392, 21.735], [3.835, 1.791, 21.739], [0.632, 0.187, 21.72], [5.444, 6.595, 21.732], [2.237, 4.992, 21.735], [7.85, 5.796, 22.868], [4.636, 4.194, 22.866], [1.43, 2.593, 22.88], [6.24, 0.983, 22.876], [3.035, 7.404, 22.867], [7.034, 3.4, 24.047], [3.835, 1.808, 24.053], [0.634, 0.181, 24.024], [5.437, 6.583, 24.043], [2.247, 4.99, 24.05]]}}], "notes_on_the_results": {"notes": ["in cell 1 the two interfaces together are rich in the semiconductor's anions, as the search could choose among a face's endings and add atoms; a real contact with fewer to draw on could have another barrier", "the search could add or remove atoms at the chemical potentials given, as if from a reservoir, and the interface energy includes what that gained; had the two crystals been their only source, with pure elements left over, the same cells would give 2.86 J/m², or less if those elements reacted in turn", "the calculated gap is 0.2 to 0.4 eV narrower than the measured one"]}, "run_times": ["structure search with the learned potential PET-MAD (149 atoms): 799 s on 16 vCPUs (AMD EPYC).", "r²SCAN relaxation in our DFT code (149 atoms): 419 s on 16 vCPUs (AMD EPYC).", "r²SCAN single point in our DFT code (149 atoms): 1,102 s on 16 vCPUs (AMD EPYC)."]}